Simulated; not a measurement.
{"formula": "CaTe2O5", "space_group": "P2_1/c", "property": "the electronic and static permittivities, Born charges and optical vibrations at Γ", "method": {"name": "the dielectric response, starting from the crystal as relaxed in PBEsol", "program": "our DFT code", "run_in": "PBEsol", "as_run": ["Our DFT code calculated the response to a field and the vibrations at Γ by perturbation theory in PBEsol, for the relaxed crystal. The k-mesh may be coarse for the vibrations. It wasn't refined further, since a small error in their forces would change the static permittivity by under 4%."], "by_quantity": ["birefringence: PBEsol, of the electrons alone, at long wavelengths; in size", "refractive index: PBEsol, of the electrons alone, at long wavelengths"], "in_general": "Perturbation theory gives the electronic permittivity and, except in most magnets, the Born charges. Where it can't take the ground state's functional, another stands in. Harmonic vibrations give the ions' part. Against measurements, r²SCAN's electronic permittivity was typically 5% off (HSE06's 2%), at worst 31% high or 66% low, and the top frequency 3%. Across 120 crystals, r²SCAN's static permittivity was typically 4% off below 20, and 21% above. Our DFT code gives the electrons' response and force constants. A repeat uses VASP. Our own scripts take slopes where runs give only forces or Berry phases, impose symmetry and sum rules, find the modes, and apply Gonze and Lee's formulas."}, "caution": "Some of these results are doubtful; see the notes after them.", "values": {"electronic_permittivity": 3.92, "static_permittivity": 13.2, "refractive_index": 1.98, "birefringence": 0.182, "lowest_optical_vibration_at_Γ_in_cm⁻¹": 55, "highest_vibration_at_Γ_without_the_longitudinal_shift_in_cm⁻¹": 770, "highest_vibration_at_Γ_with_the_longitudinal_shift_in_cm⁻¹": 771}, "structure": {"cell": {"a": 9.403, "b": 5.693, "c": 11.032, "beta": 114.88}, "sites": [["Ca", "4e", 0.0211, 0.1987, 0.1398], ["Te", "4e", 0.2638, 0.679, 0.2239], ["Te", "4e", 0.3483, 0.1456, 0.4888], ["O", "4e", 0.1151, 0.6465, 0.5868], ["O", "4e", 0.1449, 0.5008, 0.2917], ["O", "4e", 0.2014, 0.5288, 0.8446], ["O", "4e", 0.2257, 0.0961, 0.5995], ["O", "4e", 0.4791, 0.6056, 0.0938]], "relaxed_in": "PBEsol", "starting_structure": "a measured one from the Crystallography Open Database"}, "notes_on_the_results": {"notes": ["Our DFT code calculated the response to a field and the vibrations at Γ by perturbation theory in PBEsol, for the relaxed crystal. The k-mesh may be coarse for the vibrations. It wasn't refined further, since a small error in their forces would change the static permittivity by under 4%.", "Electronic permittivity ε∞, with the ions held: 3.63 along b, and from 3.76 to 4.36 in the plane of a and c, with a mean of 3.92. Well below the gap and above the vibrations, the mean gives a refractive index of 1.980, and the birefringence is 0.182.", "Born charges in e, as means over directions, with their range over an element's sites: Ca +2.69, Te +3.58 to +3.59, O −2.24 to −1.77.", "Static permittivity, with the ions free and the cell held: 10.2 along b, and from 9.59 to 19.8 in the plane of a and c, with a mean of 13.2. Of the 9.28 that the ions add to the mean, 1.44 comes from the vibration at 62 cm⁻¹ (kinetic energy 69% Te, 20% O and 11% Ca), 0.82 from that at 250 cm⁻¹ (62% Ca, 20% O and 18% Te) and 0.76 from that at 316 cm⁻¹ (77% O and 17% Ca). The polar vibrations' mean frequency, weighted by what each adds and taken over inverse squares, is 116 cm⁻¹.", "Optical vibrations at Γ, without the longitudinal shift, run from 55 to 770 cm⁻¹, and number 93. The lowest one's kinetic energy is 79% Te and 13% O, and the highest one's 92% O. With the field that a long polar wave brings, the highest frequency in any direction is 771 cm⁻¹."]}, "run_times": {"this_calculation": ["Our DFT code, PBEsol DFPT Γ-point phonons, permittivity and Born charges with their ground state (32 atoms, 24 k-points, further k-points of its own for the field's response): 94 s on 16 vCPUs (AMD EPYC)."]}}